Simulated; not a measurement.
{"formula": "BaAg", "space_group": "Pnma", "property": "surface energy and work function", "of": {"face": "(1 0 0)", "termination": "Ag, with Ba at 1.30 Å beneath it as cut"}, "method": {"name": "r²SCAN on a slab", "program": "dft", "known_error": "In our r²SCAN tests, work functions were 0.2 eV too low on average and up to 0.7 (37 faces of 16 crystals), and five elements' mean surface energies within 21% of measurement; compounds' are untested."}, "notes": ["The surface stress is rough: in our test on one face of a metal, it went from 0.8 to 1.9 N/m with the mesh and the thickness.", "The cut breaks 18.2 Ba–Ag (3.48 to 3.55 Å), 6.1 Ag–Ag (2.96 Å) and 6.1 Ba–Ba (4.39 Å) bonds per nm², for the two new faces together.", "The slab is bare and stoichiometric. A learned potential (PET-OMat) chose its cut and starting positions, from which r²SCAN relaxed it. A reconstruction may have been missed, and no other thickness was tried."], "structure": {"cell": {"a": 8.749, "b": 4.976, "c": 6.641}, "sites": [["Ba", "4c", 0.1813, 0.25, 0.1308], ["Ag", "4c", 0.033, 0.25, 0.6129]], "relaxed_in": "r²SCAN", "starting_structure": "a measured one from the Crystallography Open Database", "slab": {"atoms": 16, "thickness_A": 17.5, "surface_cell": {"a": 4.98, "b": 6.64, "gamma": 90.0}}}, "values": {"surface_energy_J_per_m2": 0.59, "work_function_eV": 3.0, "tensile_surface_stress_averaged_over_directions_N_per_m": 0.0, "outer_atoms_move_out_from_slab_middle_A": {"Ag": -0.38}}, "ground_state": {"method": "r²SCAN", "program": "dft", "energy_above_hull_meV_per_atom": 0, "magnetic_order": "none"}, "notes_on_the_results": {"notes": ["Another cut of this face gives 0.55 J/m²."]}, "run_times": {"this_property": ["The learned potential PET-OMat, first guess at the structure, which DFT may not use (8 atoms): 9 s on 4 vCPUs (AMD EPYC).", "The learned potential PET-OMat, screening and relaxations of candidate slabs, 3 runs (at most 112 atoms): from 20 s (1 face) to 2.2 min (14 faces) on 16 vCPUs, summing to 2.9 min.", "r²SCAN relaxation in a fixed cell, 5 runs (cell with vacuum): from 23 s (16 atoms, 40 k-points, 4 steps) to 48 s (24 atoms, 32 k-points, 4 steps) on 16 vCPUs (AMD EPYC), summing to 3.0 min.", "r²SCAN single point, 8 runs: from 14 s (8 atoms, 770 k-points) to 56 s (16 atoms, 77 k-points, cell with vacuum) on 16 vCPUs (AMD EPYC), summing to 4.1 min.", "Together these used 2.7 vCPU-hours.", "These runs were for 5 cuts of its faces together."]}}